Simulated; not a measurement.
{"formula": "Ca3BiN", "space_group": "Pm-3m", "property": "point defect", "of": {"defect": "Bi on N's site"}, "method": {"name": "HSE06 supercell at one k-point, with the atoms held where r²SCAN left them after a search in PBEsol, and corrected for its size", "program": "VASP 6.6.1, with our DFT code for the band gap and the permittivities, and pydefect 0.10.1 for the correction", "known_error": "This sort of defect wasn't checked systematically, but donors' levels deeper than 0.1 eV were 0.3 eV from measured ones on average, and anion vacancies' 0.5 eV."}, "notes": ["An electron that might trap itself beside it wasn't sought. Only the nearest neighbours are listed, so longer bonds may be left out.", "The remaining notes are on the crystal's structure and ground state.", "The ground state's two gaps alone don't show whether spin–orbit coupling has inverted the bands.", "Without spin–orbit coupling, the gap in r²SCAN of a compound of Pb, Bi or Po can be far wider than the real one, as it is in PbTe and Bi₂Te₃.", "With spin–orbit coupling a gap in r²SCAN is usually too narrow, unless the bands are inverted, so it needn't be nearer the real one than the gap without."], "values": {"host_band_gap_eV": 1.05, "stable_charges": [0], "transition_levels": []}, "structure": {"cell": {"a": 4.885}, "sites": [["Ca", "3c", 0, 0.5, 0.5], ["Bi", "1a", 0, 0, 0], ["N", "1b", 0.5, 0.5, 0.5]], "relaxed_in": "r²SCAN", "starting_structure": "a measured one from the Crystallography Open Database"}, "ground_state": {"method": "r²SCAN", "program": "our DFT code", "energy_above_hull_meV_per_atom": 0, "magnetic_order": "none"}, "notes_on_the_results": {"notes": ["Charges from +4 to −2 were calculated, in a supercell of 50 atoms whose images lie 10.9 Å apart. There, at one mean-value k-point, away from Γ, VASP relaxed 20 defect structures with PBEsol, and then, with r²SCAN, the best at each charge that the defect held. A relaxation stops, often at its first step in the second functional, once it is predicted to gain under 4 meV more in the first or 8 meV in the second, and that gain is counted. One that runs out of steps may have up to 50 meV left. The size correction (after Kumagai and Oba) uses a static permittivity of 24.", "VASP then ran HSE06 on three of the defect's structures and on the perfect cell, with the atoms held. Those are the states that were stable in r²SCAN or might become so, and the hybrid hasn't tested any other charge. The valence-band top is the perfect cell's highest level, moved by r²SCAN's step from its k-point to the true top, and the gap of 1.1 eV is HSE06's by our DFT code. These values leave out spin–orbit coupling, which narrows the ground state's gap by 0.34 eV.", "The defect is neutral at every Fermi level, with no level found in the gap. No positive state was found to be stable in the gap (though the crossing (+1/0) lies only 0.02 eV inside the valence band). No negative state was found to be stable in the gap.", "Counting from the valence-band top, the study from r²SCAN's energies, in the same gap, has (+1/0) at 0.04 eV.", "At a charge of 0, it has 6 Ca at 2.77 Å, where N had 6 Ca at 2.44 Å."]}, "run_times": {"this_property": ["Our DFT code, HSE06 single point (5 atoms, 128 k-points): 8 s on 16 vCPUs (AMD EPYC).", "Our DFT code, r²SCAN single point with band energies (5 atoms, 256 k-points, bands at 4 k-points): 8 s on 4 vCPUs (Intel Xeon).", "Our DFT code, r²SCAN DFPT Γ-point phonons, permittivity and Born charges with their ground state (5 atoms, 500 k-points, 2,916-point k-mesh for the density and further k-points of its own for the field's response): 59 s on 4 vCPUs (AMD EPYC 9R45).", "pydefect, finite-size charge corrections, 25 runs: 2 to 3 s each on 4 vCPUs, summing to 54 s.", "Its runs, timed or not, include those on the perfect crystal, and the semilocal search for the defect's structures."]}}